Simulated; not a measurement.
{"formula": "Ca3MgIn2", "space_group": "P4/mmm", "property": "relaxed structure and formation energy", "method": {"name": "r²SCAN", "program": "dft", "known_error": "On alloys and other crystals with few anions or none in our tests, it missed measured formation enthalpies by 0.05 eV per atom and volumes by 1.5% on average. Its competing phases and elements may have used any of our builds. Put on one zero, their energies agreed within 0.13 meV per atom in nine of ten, but about one magnetic run in fifty ended in another state."}, "notes": ["A learned potential took the relaxation's first steps, and DFT finished it. No distortion of lower symmetry was looked for, except any that an order of spins or orbitals brings, so the crystal may be unstable against one.", "The hull is built from a list of measured and predicted phases of these elements, in the same method. Most of those were relaxed by a learned potential and then loosely by DFT, which in a few left the potential's cell as it was.", "The states at the Fermi level are averaged over about 0.1 eV.", "A label such as Ca1 counts that element's sites, in the structure's order.", "The formation energy is relative to fcc Ca, hcp Mg and tetragonal In."], "values": {"formation_energy_eV_per_atom": -0.422, "energy_above_hull_meV_per_atom": 25, "cohesive_energy_eV_per_atom": 2.55, "band_gap_eV": 0.0, "states_at_fermi_level_per_eV_per_atom": 0.54, "unenhanced_sommerfeld_coefficient_mJ_per_K2_per_mol_of_atoms": 1.28, "density_g_per_cm3": 3.55, "volume_Å3_per_atom": 29.18, "magnetic_order": "none", "dimensions_of_bonding": 3, "is_polar": false, "nearest_neighbours_Å": {"Ca–In": 3.3, "Ca–Mg": 3.43}, "neighbours": {"Ca1": "8 In at 3.35 Å and 6 Ca (2 at 3.79 and 4 at 3.86 Å)", "Ca2": "4 In at 3.30 Å, 4 Mg at 3.43 Å and 5 Ca (1 at 3.79 and 4 at 3.86 Å)", "Mg": "8 Ca at 3.43 Å", "In": "8 Ca (4 at 3.30 and 4 at 3.35 Å) [cube]"}, "shortest_distances_of_other_pairs_Å": {"Mg–Mg": 3.86, "In–In": 3.86, "Mg–In": 3.93}, "lowest_mixture_of_other_formulas": [{"formula": "Ca2In", "space_group": "Pnma", "share_of_atoms": 0.333, "formation_energy_eV_per_atom": -0.468, "structure_is_from": "the Materials Project"}, {"formula": "CaIn", "space_group": "I4/mmm", "share_of_atoms": 0.333, "formation_energy_eV_per_atom": -0.586, "structure_is_from": "the Materials Project"}, {"formula": "Ca2Mg3In", "space_group": "P6_3/mmc", "share_of_atoms": 0.333, "formation_energy_eV_per_atom": -0.287, "structure_is_from": "our own calculations"}], "energy_above_that_mixture_meV_per_atom": 25}, "structure": {"cell": {"a": 3.861, "c": 11.743}, "sites": [["Ca", "1a", 0, 0, 0], ["Ca", "2g", 0, 0, 0.323], ["Mg", "1d", 0.5, 0.5, 0.5], ["In", "2h", 0.5, 0.5, 0.1654]], "relaxed_in": "r²SCAN", "before_relaxation": {"source": "a calculated one from the Alexandria database", "space_group": "P4/mmm", "cell": {"a": 3.903, "c": 11.551}, "sites": [["Ca", "1a", 0, 0, 0], ["Ca", "2g", 0, 0, 0.3263], ["Mg", "1d", 0.5, 0.5, 0.5], ["In", "2h", 0.5, 0.5, 0.1657]]}}, "notes_on_the_results": {"notes": ["Another structure of this formula, one from Alexandria in space group Cmmm, lies 11 meV per atom below the crystal. That structure has a formation energy of −0.433 eV per atom and 29.0 Å³ per atom, and is listed with 6 atoms in its primitive cell. On its own mesh of k-points, that structure's gap is zero in r²SCAN.", "No moments survive from a start with parallel spins."]}, "run_times": {"relaxation_and_ground_state": ["The learned potential PET-MAD, first guess at the structure, which DFT may not use (6 atoms): 14 s on 4 vCPUs (AMD EPYC).", "r²SCAN single point, 4 runs (6 atoms): from 6 s (243 k-points, light settings) to 10 s (50 k-points, spin-polarised) on 4 vCPUs (AMD EPYC), summing to 31 s.", "r²SCAN relaxation (6 atoms, 200 k-points, 4 steps): 9 s on 4 vCPUs (AMD EPYC).", "r²SCAN single point with band energies (6 atoms, 256 k-points, bands at 126 k-points): 11 s on 4 vCPUs (AMD EPYC).", "Together these used 4.3 vCPU-minutes."]}}